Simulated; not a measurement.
{"material": "amorphous Ti₀.₈Y₀.₂O₁.₆₃N₀.₁₈ on 4H-SiC", "family": "amorphous insulators on GaN and silicon carbide", "design": {"channel": "4H-SiC", "host": "Ti", "guest": "Y", "share": 0.2, "nitrogen": 0.1}, "what": "band alignment of amorphous Ti₀.₈Y₀.₂O₁.₆₃N₀.₁₈ on 4H-SiC(0001)", "method": "The line-up is the mean of 10 stacks in r²SCAN, and the insulator's edges are the median of 6 vibrating cells in dielectric-dependent PBE0. All were quenched with the learned potential PET-MAD. The channel's edges are HSE06's, with spin–orbit coupling. The code is our DFT code, but for the channel's lattice and spin–orbit shift and the permittivity, which are VASP's. The interfaces are abrupt, with no interlayer. A stack has a gap if r²SCAN gives it over 0.3 eV at its one k-point. The others are averaged in, and the barriers are unsound if they are the majority. The optical permittivity is from r²SCAN in VASP.", "check_against_measurements": {"summary": "Barriers for holes were compared with 18 photoemission values from three groups, mostly of simple oxides on GaN. A change of insulator within one group's values was 0.63 eV off, against 1.03 eV for predicting no change, but among the metal oxides alone it was hardly better than predicting no change. Barriers for electrons failed the same check (1.6 eV off, no better than no change), and oxynitrides, the interface's own dipole and the other properties are unchecked.", "properties": {"barrier for holes": {"bar": "missed, with an error in a change of 0.63 eV, where 0.5 was allowed and predicting no change gives 1.03", "least_change_taken_as_resolved": "0.65 eV"}}, "failed": {"barrier for electrons": "an error in a change of 1.63 eV, against a bar of 0.50 and 1.60 for predicting no change"}}, "known_limit": "Against 12 measured cases on GaN and SiC, ten of this method's conduction edges were within about 0.8 eV, as often high as low. MgO's was about 3 eV too low, and that of an oxide of Al and Ti 1.5 eV too high. So a change in the barrier for electrons between insulators was no better than predicting none.", "caveats": ["By our own rule, a cell is partly crystallised if its cations' strongest Bragg peak is over half a perfect crystal's. Glassy ones have 0.15 to 0.4 of it, and some lie between.", "The hybrid's gaps of these glasses can miss those of real films by about 2 eV either way. Silica's is 9.9 eV against a measured 8.9 (Afanas'ev and Stesmans, 2000), and MgO's barriers on GaN are 2.3 eV for holes and 0.1 for electrons, against a measured 1.2 and 2.8 (Supardan and colleagues, 2019)."], "percent_of_stacks_with_a_gap": 100.0, "channel_gap_ev": 3.137, "values": {"electron_barrier_ev": -0.519, "hole_barrier_ev": 1.326, "insulator_gap_ev": 3.944}, "standard_errors_of_sampling": {"electron_barrier_ev": 0.072, "hole_barrier_ev": 0.076, "insulator_gap_ev": 0.043}, "partly_crystallised_but_counted_with_the_rest": {"stacks": "0 of 10", "cells_of_the_glass": "0 of 6"}, "definitions": "The barrier for holes is the channel's valence edge less the insulator's, and that for electrons is the insulator's conduction edge less the channel's. By our own rule, the glass's valence edge passes over one filled level for every 20 anions, which in oxides usually puts it 0.2 to 0.7 eV under the highest, and with nitrogen can put it further. Its conduction edge passes over up to as many empty levels that are spread over fewer than ten atoms.", "run_times": ["r²SCAN and HSE06 on the channel's crystal in our DFT code (8 atoms): 8 s on 16 vCPUs (Intel Xeon).", "melt, quench and vibrations of the glass with PET-MAD, 6 runs (104 atoms): 1,960 to 2,512 s each on 4 vCPUs (AMD EPYC).", "r²SCAN relaxation of the glass in our DFT code, 6 runs (104 atoms): 264 to 847 s each on 16 vCPUs (Intel Xeon).", "levels of the glass in our DFT code, once with HSE06 and twice with dielectric-dependent PBE0, 6 runs (104 atoms): 392 to 1,032 s each on 16 vCPUs (Intel Xeon).", "melt and quench of the insulator on the channel with PET-MAD, 10 runs (278 atoms): 1,164 to 3,029 s each on 16 vCPUs (AMD EPYC).", "r²SCAN relaxation of the stack in our DFT code, 10 runs (374 atoms): 220 to 716 s each on 16 vCPUs (Intel Xeon)."]}